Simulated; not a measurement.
{"formula": "Mg6PdO8", "space_group": "Fm-3m", "property": "barrier to an ion's migration", "of": {"ion": "O", "charge": -2, "mechanism": "vacancy", "path": "the easiest"}, "method": {"name": "r²SCAN in a supercell, on paths from nudged elastic bands in the learned potential PET-MAD", "program": "The DFT code, with UPET 0.3.1 and ASE 3.30 for the paths", "known_error": "For doubly charged ions in crystals without moments we have compared only four barriers with measurements, which plain r²SCAN missed by 0.1 to 0.3 eV, three of them too low."}, "notes": ["The barrier is the least energy, above the lowest form of one isolated vacancy, at which the hops that were found join into an endless path. The energy to make the vacancy, its binding to other defects, and zero-point motion are left out.", "The supercell has 60 atoms and repeats every 8.4 Å, with the crystal's lattice held. The vacancy is made by removing O²⁻, against a uniform background charge, so no polaron goes with it.", "The potential's own figures come from structures that the learned potential PET-MAD relaxed and DFT didn't. The potential was trained on r²SCAN, and has no notion of charge.", "The limiting hop is that of DFT's path, and needn't be the one that sets the potential's own barrier.", "Within one search, any second potential only recalculates the energies, with no atom moved, and its figures aren't given here.", "An element's sites are numbered in the order in which the structure lists them.", "The search follows a limited number of forms and hops, and can miss a lower path.", "Fixed settings of the search for hops, unless a run says otherwise: BFGS relaxes the defect's forms to 0.015 eV/Å or for 150 steps, whichever comes first. Each hop is first relaxed halfway along, in up to 5 of the roomiest ways past the atoms in between. Only hops that may bear on a barrier, and a few more, get a band, by one of those ways. Another way gets one only if its middle lies below that band's top, so a lower way can be missed. A band starts with 5 to 9 images between its ends, and has springs of 1 eV/Å² and the improved tangent. FIRE moves it to 0.3 eV/Å or for 25 steps, and then, with its top image climbing and looser limits for the others, to 0.04 eV/Å or for 80 steps. A band that passes a resting place is split there. A top image that hasn't settled is then moved on its own, by BFGS. A hop is given up if its ends relax to other places, if over 0.12 eV/Å is left on its top image, or if an atom jumps over 2.2 Å between images. In a larger cell BFGS relaxes each form and saddle to 0.01 eV/Å or for 110 steps, with a saddle kept from moving along its unstable mode, or along its band if none is found. It counts as lost there if its fastest atom's distance to one of its 4 nearest neighbours changes by over 0.3 Å. Any band still running 120 minutes into the search is stopped, and so is any relaxation at 180 minutes.", "Fixed settings of the denser bands in PET-MAD: up to 12 hops that still have no saddle, and may decide the easiest path or the barrier that was asked for, get such bands from two starts, and keep the lower. Those have 7 to 35 images between their ends, whatever number the run has set, and springs of 5 eV/Å². FIRE moves them whole for up to 250 steps, and only then do their top images climb, by BFGS. They are given up 220 minutes into the search, and in this potential the search's other two limits on time are 180 minutes longer than usual.", "Fixed settings of DFT's correction of a hop: it takes up to 10 quasi-Newton steps, which start from the potential's force constants and move no atom over 0.2 Å. They end once the next is predicted to change the energy by under 0.02 eV, or 0.06 after the last that is allowed, and that change is added. A saddle whose first forces reach 0.15 eV/Å (rms) is also tested by a step off it, if any step is left.", "The remaining notes are on the crystal's structure and ground state.", "In our tests on compounds of Rh, Ir, Pd, Pt or Au with oxygen or a halogen, the gap in r²SCAN was typically 30 to 50% narrower than HSE06's, which may itself be too wide."], "caution": "Some of these results are doubtful; see the notes after them.", "structure": {"cell": {"a": 8.429}, "sites": [["Mg", "24d", 0, 0.25, 0.25], ["Pd", "4a", 0, 0, 0], ["O", "8c", 0.25, 0.25, 0.25], ["O", "24e", 0.2377, 0, 0]], "relaxed_in": "r²SCAN", "starting_structure": "a guess, made by putting other elements into another crystal's structure, and relaxing or resizing it with learned potentials"}, "values": {"barrier_eV": 1.99, "path_crosses_the_crystal": "in all three directions", "hops_calculated_in_DFT": [{"between": "O2 and O1", "length_Å": 2.98, "direction": "along ⟨110⟩", "saddle_above_the_lowest_form_eV": 1.99}, {"between": "O2 and O2", "length_Å": 2.83, "direction": "along ⟨110⟩", "saddle_above_the_lowest_form_eV": 2.37}, {"between": "O2 and O2", "length_Å": 3.13, "direction": "along ⟨110⟩", "saddle_above_the_lowest_form_eV": 3.29}], "energy_above_the_lowest_form_eV": {"O2": 0.0, "O1": 0.17}, "neighbours_of_the_moving_ion": {"at_the_limiting_saddle": "2 Mg at 1.83 Å and 1 Pd at 2.26 Å", "nearest_other_atom_there": "Mg at 2.43 Å", "nearest_Mg_there_had_they_not_moved": "1.50 Å", "nearest_Mg_when_it_is_on_its_lattice_site": "6 at 2.11 Å"}, "by_the_learned_potential_alone": {"barrier_without_size_correction_eV": null, "energies_along_the_limiting_hop_without_size_correction_eV": [0.0, 0.51, 1.99, 3.5, 4.09, 3.13, 2.45], "limiting_hop_bows_by_Å": 0.0}}, "ground_state": {"method": "r²SCAN", "program": "dft", "energy_above_hull_meV_per_atom": 0, "magnetic_order": "none"}, "notes_on_the_results": {"notes": ["As the potential relaxes it in this supercell, without DFT, the vacancy is lowest at O2. It is 2.45 eV higher at O1.", "The barrier isn't corrected for the strain between the defect and its periodic copies, which is often worth 0.1 eV. The potential's correction, from a cell of 240 atoms (14.6 Å), wasn't applied, since the potential misses r²SCAN's energy for a form or saddle here by over 0.2 eV. With the larger cell's energies, the potential's own barrier would go from 3.58 to 2.86 eV. No elastic band was run there, and its forms and saddles were only relaxed again, so one of them may have turned into another. By a sum over point charges, the charge's interaction with its copies makes the barrier too high by about 0.8 eV divided by the static permittivity, which wasn't calculated.", "On the potential's vacancy and saddle, r²SCAN found forces of 0.43 eV/Å (rms). Relaxing them in r²SCAN moved atoms by up to 0.30 Å. That took 5 steps for the vacancy and 2 steps for the saddle.", "Of 6 candidate hops, the potential has a finished band for 3. The search dropped 1 of the 6 beforehand, for lying over about 8 eV halfway or for sliding to another resting place. Those with no finished band include one from O2 to O2, of 4.01 Å along ⟨100⟩, whose roughly relaxed middle lies at 5.67 eV.", "The potential's own barrier has no value, since the vacancy's forms shift against each other by 1.08 eV between supercells of 60 and 240 atoms. Taken as they stand, its energies give 3.58 eV in this supercell. The potential's own barrier is rough, as any over 3 eV is, since a potential learns few cells that are so squeezed."]}, "run_times": {"this_property": ["The learned potential PET-MAD, relaxations and nudged elastic bands for a vacancy's hops, then single points of the smaller cell in PET-OMat (59 atoms, at least 3 paths, minima and saddles relaxed again with 239 atoms): 11 min on 16 vCPUs (AMD EPYC).", "The learned potential PET-MAD, finite-difference Hessian to precondition DFT's steps, 5 runs (59 atoms): 37 to 52 s each on 4 vCPUs, summing to 3.7 min.", "r²SCAN single point, 22 runs (59 atoms, 1 k-point, charged cell): 7 to 16 s each on 4 vCPUs, summing to 4.2 min.", "Together these used 3.6 vCPU-hours."]}}